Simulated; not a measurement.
{"formula": "LiPbPO4", "space_group": "Pna2_1", "property": "refractive index and optical absorption", "method": {"name": "r²SCAN with spin–orbit coupling, by independent particles, with the shift that would give HSE06's gap without the coupling, and without excitons, local fields or phonons", "program": "dft", "known_error": "In our tests it missed 15 measured gaps of compounds of Tl, Pb or Bi by 0.4 eV on average, mostly too low, and eight refractive indices were 4% too high."}, "notes": ["Each transition is smeared by 0.1 eV, which limits how well an onset is placed.", "The remaining notes are on the crystal's structure and ground state.", "The gap in r²SCAN is typically 20 to 30% too narrow, by our tests.", "With spin–orbit coupling a gap in r²SCAN is usually too narrow, so it needn't be nearer the real one than the gap without."], "caution": "The crystal's structure or ground state is in some doubt; see the notes after the results.", "values": {"refractive_index_at_long_wavelengths": 1.86, "electronic_permittivity": 3.45, "refractive_index_at_589_nm": 1.9, "refractive_index_at_589_nm_by_polarisation": {"along a": 1.89, "along b": 1.9, "along c": 1.89}, "birefringence_at_long_wavelengths": 0.012, "birefringence_at_589_nm": 0.014, "abbe_number": 32, "onset_of_direct_absorption_at_1_per_μm_eV": 4.88, "onset_above_band_gap_eV": 0.43, "onset_of_direct_absorption_at_10_per_μm_eV": 5.14, "direct_absorption_at_589_nm_per_μm": 0, "efficiency_of_an_ideal_solar_cell_0.5_μm_thick_by_direct_absorption_percent": 0.0}, "structure": {"cell": {"a": 8.004, "b": 18.625, "c": 4.949}, "sites": [["Li", "4a", 0.01, 0.0567, 0.0025], ["Li", "4a", 0.1773, 0.6518, 0.5], ["Pb", "4a", 0.0306, 0.2281, 0.5367], ["Pb", "4a", 0.1752, 0.4463, 0.5552], ["P", "4a", 0.2111, 0.3205, 0.996], ["P", "4a", 0.2332, 0.0712, 0.4996], ["O", "4a", 0.053, 0.3529, 0.8617], ["O", "4a", 0.0845, 0.0328, 0.367], ["O", "4a", 0.1066, 0.5269, 0.9269], ["O", "4a", 0.1365, 0.8656, 0.4184], ["O", "4a", 0.1909, 0.3174, 0.3057], ["O", "4a", 0.2147, 0.0745, 0.8078], ["O", "4a", 0.2302, 0.243, 0.8833], ["O", "4a", 0.248, 0.6478, 0.8824]], "relaxed_in": "r²SCAN", "starting_structure": "a measured one from the Crystallography Open Database"}, "ground_state": {"method": "r²SCAN", "program": "dft", "energy_above_hull_meV_per_atom": 0, "magnetic_order": "none"}, "notes_on_the_results": {"notes": ["Every transition is moved up by 0.87 eV, which without the coupling would make the least direct gap 5.16 eV, as in HSE06. The coupling narrows r²SCAN's least direct gap by 0.34 eV, to 3.95 eV, which the shift makes 4.82 eV. It narrows r²SCAN's band gap by 0.34 eV, and the same change turns the 4.79 eV in HSE06 into 4.45 eV.", "Some polarisation reaches 1 per μm at 4.85 eV, and at 4.95 eV all of them do, a spread of 0.10 eV. By axis, it is first reached at 4.95 eV along a, 4.93 eV along b and 4.85 eV along c.", "Up to 12 eV, the mean ε₂, smoothed by 0.1 eV, has peaks of 3.3 at 5.9 eV and 4.1 at 7.6 eV.", "Without the coupling, by the same functional and shift, absorption would reach 1 per μm at 5.24 eV, which is 0.45 eV above its band gap of 4.79 eV; the spread between polarisations would be 0.31 eV; the index at 589 nm would be 1.87; the Abbe number would be 36.9; a film's efficiency would be 0.0%.", "The remaining notes are on the crystal's structure and ground state.", "The ground state's band edges weren't searched for again with spin–orbit coupling, so its gap with that may be too wide."]}, "run_times": {"this_property": ["r²SCAN single point (56 atoms, 18 k-points): 8 s on 16 vCPUs (AMD EPYC).", "HSE06 single point with band energies (56 atoms, 8 k-points, bands at 4 k-points): 41 s on 32 vCPUs (AMD EPYC).", "r²SCAN+SOC single point with band energies (56 atoms, 18 k-points, with a search for the band edges over many further k-points): 1.8 min on 16 vCPUs (AMD EPYC).", "r²SCAN+SOC single point with independent-particle optics (56 atoms, 64 k-points, 512-point k-mesh for the optics, 690 bands): 32 min on 16 vCPUs (AMD EPYC).", "r²SCAN single point with independent-particle optics, 2 runs (56 atoms, 345 bands): 64 s (24 k-points, 12-point k-mesh for the optics, k·p interpolation between the k-points) and 3.8 min (64 k-points, 512-point k-mesh for the optics) on 16 vCPUs (AMD EPYC).", "Together these used 11 vCPU-hours."]}}